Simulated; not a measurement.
{"formula": "Ca2ZnHfS5", "space_group": "Cmc2_1", "property": "spin–orbit splittings at the band edges", "method": {"name": "r²SCAN with spin–orbit coupling", "program": "dft", "known_error": "In our tests on 11 semiconductors with no atom heavier than tellurium, r²SCAN's split-off energies were typically 5% under the measured ones (in Carrier and Wei, arXiv:cond-mat/0403409), while its gaps are usually too narrow, and its spin splittings have had only one test against measurement (Sakano et al., arXiv:1205.3005)."}, "notes": ["The bands, and so the gap, were made self-consistent with spin–orbit coupling, with no atom moved.", "Coordinates of k are in the reciprocal axes of the conventional cell.", "The remaining notes are on the crystal's structure and ground state.", "The gap in r²SCAN is typically 20 to 30% too narrow, by our tests."], "structure": {"cell": {"a": 3.786, "b": 16.506, "c": 12.327}, "sites": [["Ca", "4a", 0, 0.0935, 0], ["Ca", "4a", 0, 0.1255, 0.3484], ["Zn", "4a", 0, 0.4407, 0.222], ["Hf", "4a", 0, 0.2172, 0.6355], ["S", "4a", 0, 0.0617, 0.6134], ["S", "4a", 0, 0.2751, 0.9922], ["S", "4a", 0, 0.2958, 0.274], ["S", "4a", 0, 0.3663, 0.6622], ["S", "4a", 0, 0.4998, 0.3865]], "relaxed_in": "r²SCAN", "starting_structure": "a calculated one from the Alexandria database"}, "values": {"r²SCAN_gap_without_the_coupling_eV": 1.43, "r²SCAN_gap_with_the_coupling_eV": 1.43, "valence_top_at": "Γ", "conduction_bottom_at": "zone-boundary point k = (0, 1, 0)", "valence_spin_splitting_meV": 0, "valence_spin_splitting_coefficient_α_eV_Å": 0.06, "conduction_spin_splitting_meV": 0, "conduction_spin_splitting_coefficient_α_eV_Å": "under 0.05"}, "ground_state": {"method": "r²SCAN", "program": "dft", "energy_above_hull_meV_per_atom": 62, "magnetic_order": "none"}, "notes_on_the_results": {"notes": ["Without the coupling, neither edge is a threefold level that lies clear of the other bands, so no split-off energy is given.", "Spins at the valence edge: the band's two branches lie within 1 meV of each other. Near Γ they part by 2αk, with a linear coefficient α of 0.06 eV Å along [1 0 0], under 0.05 along [0 1 0], and next to nothing at right angles to both. The spins keep mostly to one axis, along [0 1 0]. Their component along it makes up 91% of their squared length, with each direction of k weighted by its splitting squared. Rashba's pattern makes up 79% of the spins' squared length, with the same weights.", "Spins at the conduction edge: the band's two branches lie within 1 meV of each other. Near the zone-boundary point k = (0, 1, 0) they have no splitting that is linear in k, or one with a coefficient under 0.05 eV Å. The fit gives about 0.007, which is too small to be resolved here."]}, "run_times": {"this_property": ["r²SCAN+SOC single point with band energies (18 atoms, 24 k-points, with a search for the band edges over many further k-points): 1.9 min on 16 vCPUs (AMD EPYC)."]}}